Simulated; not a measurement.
{"formula": "SmOF", "space_group": "R-3m", "property": "point defect", "of": {"defect": "F on O's site"}, "method": {"name": "r²SCAN supercell at one k-point, searched from several starting structures in PBEsol, relaxed in VASP, given its energies by single points in our DFT code, corrected for its size, and set against HSE06's band edges", "program": "VASP 6.6.1 for the supercells' structures, with our DFT code for their energies, our DFT code for the band edges and the permittivity, and pydefect 0.10.1 for the correction", "known_error": "This sort of defect wasn't checked systematically, but donors' levels deeper than 0.1 eV were 0.4 eV from measured ones on average, and anion vacancies' 0.6 eV; formation energies were 0.5 eV off for Schottky and Frenkel pairs, nearly all in halides, and a like calculation of neutral oxygen vacancies was 0.8 eV off. All those tests but the oxygen vacancies' had VASP's energies for the supercells, and not our DFT code's. The cells weren't relaxed again in our DFT code, which would usually change the energies only slightly."}, "notes": ["Charges from +1 to −1 were calculated, in a supercell of 66 atoms whose images lie 10.3 Å apart. There, at one mean-value k-point, away from Γ, VASP relaxed ten defect structures with PBEsol, and then, with r²SCAN, the best at each charge that the defect held. A relaxation stops, often at its first step in the second functional, once it is predicted to gain under 4 meV more in the first or 8 meV in the second, and that gain is counted. One that runs out of steps may have up to 50 meV left. The size correction (after Kumagai and Oba) uses a static permittivity of 11.7 to 12.7 by axis.", "Aligned by the mean electrostatic potential, HSE06's valence-band top lies 0.71 eV below r²SCAN's, and its conduction-band bottom 0.40 eV above r²SCAN's, whose gap is 5.13 eV with the supercell's settings. The 4f electrons of Sm are held in the core, so any band edge, level or trapping that they would bring is left out. Unless it is said below, a deep level stays put while those edges move, so its depth changes by that edge's shift.", "The competing phases have Sm only as trivalent, so a real phase with another valence could raise the defect's least cost.", "The remaining notes are on the crystal's structure and ground state.", "Sm is calculated as trivalent, with its 4f electrons held in the core, so their moment and levels are left out. Its PAW file is pslibrary's, regenerated with an added f projector that was set by agreement with VASP.", "Sm's empty 4f level may really lie below the conduction band, and narrow the gap.", "The gap in r²SCAN is usually too narrow, unless a real 4f level lies inside it."], "caution": "Some of these results are doubtful; see the notes after them.", "values": {"host_band_gap_eV": 6.24, "stable_charges": null, "transition_levels": [{"charges": "+1/0", "above_valence_band_eV": null, "below_conduction_band_eV": null}], "formation_energy_with_fermi_level_at_valence_band_top_eV": {"+1": -4.72, "0": null}, "formation_energy_with_fermi_level_in_mid_gap_eV": -1.6, "growth_for_these_energies": {"favours_the_defect": "most", "chemical_potentials_from_elements_at_0_K_eV": {"F": -5.99, "O": -6.49}, "in_equilibrium_with": ["elemental Sm", "solid SmF₃ from the Materials Project"]}, "opposite_growth": {"chemical_potentials_from_elements_at_0_K_eV": {"F": -3.7, "O": -1.1}, "in_equilibrium_with": ["O₂ gas at 1000 K and 1 bar", "solid Sm₂O₃ from the Materials Project"], "adds_to_formation_energy_eV": 3.1}}, "structure": {"cell": {"a": 3.898, "c": 19.401}, "sites": [["Sm", "6c", 0, 0, 0.2419], ["O", "6c", 0, 0, 0.1215], ["F", "6c", 0, 0, 0.3697]], "relaxed_in": "r²SCAN", "starting_structure": "a calculated one from the Materials Project"}, "ground_state": {"method": "r²SCAN", "program": "our DFT code", "energy_above_hull_meV_per_atom": 0, "magnetic_order_without_4f_moments": "none"}, "notes_on_the_results": {"notes": ["The formation energies and levels are from single points in our DFT code with r²SCAN, at the same k-point, on the structures that VASP relaxed: the perfect cell's and the defect's at charges of +1, 0 and −1. The elements' energies are our DFT code's too, as the chemical potentials are. The structures, the spins, the orbitals that decide which states count and the trapped electron's binding are VASP's. So are r²SCAN's own gap and band edges above. Our DFT code holds the 4f electrons of Sm in the core too, with an f projector that was set by agreement with VASP.", "The level (+1/0) isn't settled: at a charge of 0, the search for a trapped electron found only one that has at most a quarter of its orbital on any one atom, and whose depth this method can't give.", "At a charge of +1, it has 4 Sm at 2.44 to 2.50 Å, 3 F at 2.68 Å and 3 O at 2.80 Å, where O had 4 Sm at 2.33 Å, 3 F at 2.79 Å and 3 O at 2.85 Å. At a charge of −1, it has 4 Sm at 2.41 to 2.55 Å, 3 F at 2.68 Å and 3 O at 2.74 to 2.80 Å, where O had 4 Sm at 2.33 Å, 3 F at 2.79 Å and 3 O at 2.85 Å.", "These further numbers aren't settled. A state at a charge of 0 isn't counted, since a carrier might trap itself more deeply. If it is counted, then by r²SCAN's own states, at +1, 0 and −1, (+1/0) lies 0.79 eV below the conduction-band bottom, and (0/−1) lies 0.67 eV below the conduction-band bottom. At a charge of 0 the search for a trapped electron found one that is bound by 0.91 eV, but only 12% of it lies on its leading atom. The distortion that traps the electron costs 1.19 eV, so that its light would peak at 4.13 eV.", "At a charge of −1, but for the move of the conduction-band bottom to HSE06's, electrons are bound hardly more deeply than in the perfect crystal, if at all, and may lie on the host. So that charge isn't counted. Whether a charge more negative than 0 is stable isn't known, since that turns on an energy that this method can't give.", "These numbers aren't settled, and are only for information. The charges that came out stable are +1 and −1. With the Fermi level at the valence-band top, the formation energy came out at 1.41 eV or less at a charge of 0 and 6.30 eV at −1. A bound isn't a run's energy, but that of the next charge with a weakly bound carrier added. Counted from the valence-band top, the runs put the level (+1/−1) at 5.51 eV.", "F₂ and O₂ are taken as no richer than at 1000 K and 1 bar, and all else is at 0 K. With the Fermi level less than 4.72 eV above the valence-band top its energy is below zero, so it would form until it had pushed the Fermi level back.", "Only the nearest neighbours are listed, so longer bonds may be left out. HSE06 often makes so wide a gap too narrow, by a few tenths of an eV or, in the widest, by over 2 eV, so levels may lie further from one edge or both than is given, and one just inside the true gap may be missed. The edges' error also passes into the formation energies of charged states, and of those with a shallow or localised carrier."]}, "run_times": {"this_property": ["Our DFT code, r²SCAN single point (6 atoms, 108 k-points): 3 s on 4 vCPUs (Intel Xeon 6975P-C).", "Our DFT code, HSE06 single point with band energies (6 atoms, 64 k-points, bands at 2 k-points): 18 s on 16 vCPUs (Intel Xeon).", "Our DFT code, r²SCAN single point with band energies (6 atoms, 256 k-points, bands at 4 k-points): 9 s on 4 vCPUs (Intel Xeon Platinum 8259CL).", "Our DFT code, r²SCAN DFPT Γ-point phonons, permittivity and Born charges with their ground state (6 atoms, 108 k-points): 70 s on 4 vCPUs (AMD EPYC).", "pydefect, finite-size charge corrections, 13 runs: 2 to 4 s each on 4 vCPUs (AMD EPYC), summing to 38 s.", "Our DFT code, r²SCAN single point, 4 runs (66 atoms, 1 k-point): from 8 s (charged cell) to 12 s (spin-polarised) on 16 vCPUs (Intel Xeon), summing to 37 s.", "Its runs, timed or not, include those on the perfect crystal, and any on an element, but not those behind its hull of competing phases."]}}